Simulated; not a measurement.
{"title": "On α-cristobalite SiO₂(101) with 4.9 F per nm², Ga(CH₃)₃ hands one CH₃ to one Si atom, and leaves with one of the surface's halogen atoms", "sort": "barrier of a ligand exchange", "process": "A model of a step in thermal atomic layer etching. Materials and reagents are varied systematically, so this pair needn't be a known or workable etch.", "equation": "F* + Ga(CH₃)₃ → CH₃* + GaF(CH₃)₂", "notation": "A star marks what is bound to the surface. Each gas is the one written molecule, though some would condense or form dimers, as those of Al and Ga do strongly.", "surface": "α-cristobalite SiO₂(101) with 4.9 F per nm². The reacting atom is one of the top Si atoms, chosen for its bonds to F. It starts with 3 O and 1 F as neighbours, of which 1 F is terminal. Only paths that hand the ligand to that atom were searched.", "series": [{"series": "On fluorides and fluorinated surfaces, Ga(CH₃)₃ hands one CH₃ to a metal atom, and leaves with one of the surface's halogen atoms", "what_changes": "the surface", "here": "α-cristobalite SiO₂(101) with 4.9 F per nm²"}, {"series": "On α-cristobalite SiO₂(101) with 4.9 F per nm², a reagent hands one CH₃ to one Si atom, and leaves with one of the surface's halogen atoms", "what_changes": "the reagent", "here": "Ga(CH₃)₃"}, {"series": "On α-cristobalite SiO₂(101) with 4.9 F per nm², M(CH₃)₃ hands one CH₃ to one Si atom, and leaves with one of the surface's halogen atoms", "what_changes": "the central atom M", "here": "Ga"}, {"series": "On α-cristobalite SiO₂(101) with 4.9 F per nm², GaL₃ hands one L to one Si atom, and leaves with one of the surface's halogen atoms", "what_changes": "the ligand L", "here": "CH₃"}], "method": {"slab": "The slab was cut from the bulk crystal, with two sheets of tetrahedra. Its lowest layers are held at the bulk's places, and their cut bonds are capped with H. Its top was annealed with the learned potential PET-MAD-S 1.6, and r²SCAN+rVV10 then chose among several forms. For this record DFT relaxed all but the 40 held atoms of the slab's 104 (Si₃₂H₈O₅₆F₈), in a periodic cell of 12.86 by 12.86 Å at 99° (1.63 nm²) that is 25 Å high.", "dft": "Plane-wave PAW DFT, with a cutoff of 570 eV (around which the plane waves fade out), the Γ point alone, Gaussian smearing of 0.02 eV and a dipole correction. Each gas is one molecule in a box, at the same cutoff. Structures were converged on r²SCAN+rVV10's own forces, to 0.03 eV/Å unless a doubt says otherwise, by our optimiser, in which a learned potential only chooses the next point. Each energy is then a single point with a search for lower electronic states, magnetic ones included. The values in HSE06-D3(BJ), rev-vdW-DF2, RPBE and ωB97M-V are such single points on r²SCAN+rVV10's structures, and not those methods' own minima or saddles. RPBE has no dispersion term, so can put a state that dispersion binds, as it does a large adsorbed molecule, far too high.", "search": "Paths were searched with the potential PET-MAD (PET-MAD-S 1.6, learned from r²SCAN without spin), with D3(BJ) added. From 3 choices of reacting atoms it relaxed 224 poses with the bonds half made, tried to climb from 32 of them to saddles, and drove the bonds from 20 other starts, and found 50 paths, repeats included. 3 of the lowest paths were then tried in DFT. The record gives one that runs downhill from the gas if there is one, and otherwise the lowest, preferring those without side reactions. Each saddle has a negative curvature in DFT, and was followed down on both sides. A lower path, or another reaction altogether, may exist. Any barrier between the gas and the path's start wasn't searched for in DFT. Where a path's products lie above its saddle, it was ranked mostly by their energy in the potential. The potential also searched for deeper bound states, from about 30 starts in which the ligand had already passed. By the potential, none was deep enough for its rise to the products to exceed the path's largest.", "clusters": "A value “on a cluster” is the slab's in ωB97M-V, plus the named method's less ωB97M-V's on C3H15F2GaO3Si2, which is cut from each structure around the reacting atoms, with H on its 6 cut bonds. A gas is its own cluster. Those runs are the DFT code's, all-electron and scalar-relativistic, with the functionals in x2c-TZVPPall with added diffuse functions, and with no counterpoise correction. CCSD(T) is on restricted Hartree–Fock orbitals, with a frozen core and frozen natural orbitals, in x2c-TZVPPall, and MP2 adds the step to x2c-QZVPPall with diffuse functions, without extrapolating. Whatever the cluster leaves out, such as most of a molecule's binding by dispersion, stays the hybrid's. As a test of the cut, the change from r²SCAN+rVV10 to ωB97M-V in the barrier differs by 0.01 eV between cluster and slab, or 1% of that value.", "zero_point_terms": "They are harmonic, from the vibrations of 18 atoms at and around the reacting bonds, with all the others held.", "warnings": "The optimiser's points go through the program's interface for dynamics, which can warn of a trajectory's energy whenever the search jumps to an unrelated structure. A real change of electronic state at a given structure shows against its single point, and is then listed as a doubt."}, "known_errors": ["This sort missed our check against the temperatures at which chlorosilanes begin to exchange Cl for F on fluoride powders, which tests only an order. Over 14 cases, the path's highest point over the free reagent in r²SCAN+rVV10 put 16 of 22 like pairs (73%) in the measured order, where the mark was 75% and chance gives 50%. No other reagent or sort of surface was tested. Si(CH₃)₄, which doesn't react, lay above SiCl₄ on 5 of the 5 fluorides that have both values, where the mark was 5 of 6. No single step's measured barrier was found.", "A search with twice the effort and another seed led DFT to a highest saddle or a product over 0.1 eV lower in 8 of 28 repeated cases (by up to 1.19 eV), and to another sort of outcome in 3. On bare oxides alone, it found a lower one in 4 of 7. A finer k-mesh changed 14 cases' energies by 0.003 eV on average (0.4% of their mean size), and by at most 0.01.", "Molecules and crystals passed our check of the changes between like cases, against measured or tabulated enthalpies, which include the vibrations that these energies lack. r²SCAN+rVV10's mean errors, with their shares of the enthalpies' mean size, were 0.17 eV (5%) for 19 sublimations of halides, 0.10 eV (9%) for 13 gaseous dimers and adducts, 0.31 eV (33%) for 9 gas reactions that each exchange two to four F for Cl (half of it from InF₃ alone) and 0.33 eV (35%) for 4 reactions that form gaseous acetylacetonates. In the first two groups its values mostly lie above the enthalpies. On r²SCAN+rVV10's structures the four shares were 4, 8, 50 and 52% in HSE06-D3(BJ); 11, 10, 39 and 46% in rev-vdW-DF2; 43, 42, 41 and 53% in RPBE; 4, 5, 35 and 24% in ωB97M-V.", "Energies are electronic ones, extrapolated to no smearing, with no zero-point, thermal or entropy terms and no spin–orbit coupling. They hold for this slab and coverage, and the slab's size wasn't varied for this case."], "reacting_bonds": {"site_and_mechanism": "Ga goes to a terminal F of the same Si atom", "bonds_to_form": ["C110–Si82", "Ga105–F102"], "bonds_to_break": ["Ga105–C110"], "bonds_free_to_break_or_stay": ["F102–Si82"]}, "outcome": "One saddle was found on the path.", "values": [{"quantity": "barrier", "definition": "The energy of the saddle less that of the path's start.", "eV": {"r²SCAN+rVV10": 1.01, "CCSD(T) on a cluster": 1.19, "HSE06-D3(BJ)": 1.05, "rev-vdW-DF2": 0.98, "RPBE": 1.22, "ωB97M-V": 1.06}, "agreement": "The slab's 4 methods with dispersion span 0.08 eV, or 8% of r²SCAN+rVV10's value.", "zero_point_term_to_add_eV": {"r²SCAN+rVV10": 0.02}}, {"quantity": "saddle's energy from the gas", "definition": "The energy of the saddle less that of the reactants apart. It's negative where the saddle lies below the gas's level.", "eV": {"r²SCAN+rVV10": 0.58, "CCSD(T) on a cluster": 0.78, "HSE06-D3(BJ)": 0.63, "rev-vdW-DF2": 0.66, "RPBE": 1.48, "ωB97M-V": 0.63}, "agreement": "The slab's 4 methods with dispersion agree on the sign, and span 0.08 eV, or 14% of r²SCAN+rVV10's value. RPBE, without dispersion, has the same sign as r²SCAN+rVV10.", "zero_point_term_to_add_eV": {"r²SCAN+rVV10": 0.06}}, {"quantity": "reverse barrier", "definition": "The energy of the saddle less that of the path's end.", "eV": {"r²SCAN+rVV10": 0.97, "CCSD(T) on a cluster": 1.05, "HSE06-D3(BJ)": 0.97, "rev-vdW-DF2": 0.92, "RPBE": 0.97, "ωB97M-V": 1.0}, "agreement": "The slab's 4 methods with dispersion span 0.08 eV, or 8% of r²SCAN+rVV10's value.", "zero_point_term_to_add_eV": {"r²SCAN+rVV10": -0.01}}, {"quantity": "largest rise", "definition": "Each method's own largest rise from one state to a later one, between the reactants and the products, among the states that it calculated. In r²SCAN+rVV10 it's from the path's start to the saddle.", "eV": {"r²SCAN+rVV10": 1.01, "CCSD(T) on a cluster": 1.19, "HSE06-D3(BJ)": 1.05, "rev-vdW-DF2": 0.98, "RPBE": 1.48, "ωB97M-V": 1.06}, "agreement": "The slab's 4 methods with dispersion span 0.08 eV, or 8% of r²SCAN+rVV10's value.", "zero_point_term_to_add_eV": {"r²SCAN+rVV10": 0.02}}, {"quantity": "adsorption energy", "definition": "The energy of the path's start less that of the reactants apart. It's negative where the gas binds, before it reacts. Only places near the reacting sites were searched.", "eV": {"r²SCAN+rVV10": -0.43, "CCSD(T) on a cluster": -0.4, "HSE06-D3(BJ)": -0.42, "rev-vdW-DF2": -0.32, "RPBE": 0.25, "ωB97M-V": -0.42}, "agreement": "The slab's 4 methods with dispersion agree on the sign, and span 0.11 eV, or 26% of r²SCAN+rVV10's value. RPBE, without dispersion, has the opposite sign to r²SCAN+rVV10.", "zero_point_term_to_add_eV": {"r²SCAN+rVV10": 0.04}}, {"quantity": "reaction energy", "definition": "The energy of the products apart less that of the reactants apart. It's negative where the step releases energy. The surface after was relaxed from this path's end, and may not be in its lowest form.", "eV": {"r²SCAN+rVV10": 0.02, "CCSD(T) on a cluster": 0.1, "HSE06-D3(BJ)": -0.01, "rev-vdW-DF2": -0.07, "RPBE": -0.01, "ωB97M-V": 0.02}, "agreement": "The slab's 4 methods with dispersion lie on both sides of zero, and span 0.09 eV.", "zero_point_term_to_add_eV": {"r²SCAN+rVV10": 0.03}}, {"quantity": "reaction energy before anything leaves", "definition": "The energy of the path's end less that of the reactants apart.", "eV": {"r²SCAN+rVV10": -0.39, "CCSD(T) on a cluster": -0.26, "HSE06-D3(BJ)": -0.34, "rev-vdW-DF2": -0.26, "RPBE": 0.51, "ωB97M-V": -0.37}, "agreement": "The slab's 4 methods with dispersion agree on the sign, and span 0.13 eV, or 33% of r²SCAN+rVV10's value. RPBE, without dispersion, has the opposite sign to r²SCAN+rVV10.", "zero_point_term_to_add_eV": {"r²SCAN+rVV10": 0.08}}, {"quantity": "desorption energy of what leaves", "definition": "The energy of the products apart less that of the path's end. It includes the surface's relaxation afterwards, and no barrier to it was searched for.", "eV": {"r²SCAN+rVV10": 0.41, "CCSD(T) on a cluster": 0.37, "HSE06-D3(BJ)": 0.33, "rev-vdW-DF2": 0.19, "RPBE": -0.51, "ωB97M-V": 0.39}, "agreement": "The slab's 4 methods with dispersion agree on the sign, and span 0.22 eV, or 54% of r²SCAN+rVV10's value. RPBE, without dispersion, has the opposite sign to r²SCAN+rVV10.", "zero_point_term_to_add_eV": {"r²SCAN+rVV10": -0.05}}], "rate_constants": {"about": "log₁₀ of rates in s⁻¹ over one saddle at one site, by harmonic transition-state theory. Each takes its method's energies, and r²SCAN+rVV10's quantum vibrations of the atoms that the zero-point terms cover, with those under 50 cm⁻¹ raised to that. The spread is that of the methods with dispersion. It isn't the whole error, since tunnelling, other paths, anharmonic motion and the other atoms' entropy are left out. None is given where a barrier is too low for the theory, or from a molecule that the method binds by under 3kT. They haven't been checked against measurements, and aren't rates of growth or etching.", "tables": [{"of": "From the gas over the saddle. It's for a free site and an ideal gas at 1 Torr, and holds while adsorbed molecules mostly desorb again. None is given where they would mostly fill the site.", "rates": [{"celsius": 150, "log10_per_second": {"r²SCAN+rVV10": -8.5, "CCSD(T) on a cluster": -10.9, "HSE06-D3(BJ)": -9.0, "rev-vdW-DF2": -9.4, "RPBE": -19.1, "ωB97M-V": -9.1}, "spread_in_decades": 2.4}, {"celsius": 250, "log10_per_second": {"r²SCAN+rVV10": -7.0, "CCSD(T) on a cluster": -8.9, "HSE06-D3(BJ)": -7.4, "rev-vdW-DF2": -7.7, "RPBE": -15.6, "ωB97M-V": -7.4}, "spread_in_decades": 1.9}, {"celsius": 350, "log10_per_second": {"r²SCAN+rVV10": -5.9, "CCSD(T) on a cluster": -7.5, "HSE06-D3(BJ)": -6.3, "rev-vdW-DF2": -6.5, "RPBE": -13.1, "ωB97M-V": -6.3}, "spread_in_decades": 1.6}]}, {"of": "From the path's start over the saddle. The molecule can desorb instead, so this doesn't rank gases by how readily they react.", "rates": [{"celsius": 150, "log10_per_second": {"r²SCAN+rVV10": -1.0, "CCSD(T) on a cluster": -3.1, "HSE06-D3(BJ)": -1.5, "rev-vdW-DF2": -0.6, "RPBE": null, "ωB97M-V": -1.6}, "spread_in_decades": 2.5}, {"celsius": 250, "log10_per_second": {"r²SCAN+rVV10": 1.3, "CCSD(T) on a cluster": -0.4, "HSE06-D3(BJ)": 0.9, "rev-vdW-DF2": 1.6, "RPBE": null, "ωB97M-V": 0.8}, "spread_in_decades": 2.0}, {"celsius": 350, "log10_per_second": {"r²SCAN+rVV10": 2.9, "CCSD(T) on a cluster": 1.4, "HSE06-D3(BJ)": 2.5, "rev-vdW-DF2": 3.1, "RPBE": null, "ωB97M-V": 2.5}, "spread_in_decades": 1.7}]}, {"of": "Backwards from the path's end over the saddle. The molecule can desorb instead, so this doesn't rank gases by how readily they react.", "rates": [{"celsius": 150, "log10_per_second": {"r²SCAN+rVV10": 0.6, "CCSD(T) on a cluster": -0.3, "HSE06-D3(BJ)": 0.6, "rev-vdW-DF2": 1.1, "RPBE": null, "ωB97M-V": 0.2}, "spread_in_decades": 1.4}, {"celsius": 250, "log10_per_second": {"r²SCAN+rVV10": 2.8, "CCSD(T) on a cluster": 2.0, "HSE06-D3(BJ)": 2.7, "rev-vdW-DF2": 3.2, "RPBE": null, "ωB97M-V": 2.5}, "spread_in_decades": 1.2}, {"celsius": 350, "log10_per_second": {"r²SCAN+rVV10": 4.2, "CCSD(T) on a cluster": 3.6, "HSE06-D3(BJ)": 4.2, "rev-vdW-DF2": null, "RPBE": null, "ωB97M-V": 4.0}}]}]}, "states": {"about": "All of these are r²SCAN+rVV10's, unless a key names another method. An atom's number is its place in the cell, and a bonded neighbour is any atom within about 1.3 times the sum of the covalent radii, which at a saddle can be a mere contact. Energies count from the surface before the step, with any arriving gas far away. An imaginary wavenumber is from DFT's curvature along a direction that the optimiser's model gave, so its size is a lower limit. Stiff vibrations are the harmonic ones above 1300 cm⁻¹, of the atoms around the reacting bonds alone. A slab's gap and edges are those of the whole thin slab at its k-points, surface states and underside included, so they aren't the material's own. Where a molecule has no bound empty level, its LUMO is a state of its box. The dipole is the whole cell's, and is positive where its positive end is on top.", "in_order": [{"state": "the surface before the step", "is": "a minimum", "lengths_Å": {"F102–Si82": 1.57}, "bonded_neighbours_Å": {"Si82": "F102 1.57, O86 1.61, O80 1.61, O58 1.62", "F102": "Si82 1.57"}, "bader_charges_e": {"Si82": 3.37, "F102": -0.86}, "gap_eV": {"r²SCAN+rVV10": 7.07, "HSE06-D3(BJ)": 8.23}, "band_edges_from_the_vacuum_eV": {"r²SCAN+rVV10": {"highest_filled": -9.39, "lowest_empty": -2.32}, "HSE06-D3(BJ)": {"highest_filled": -10.29, "lowest_empty": -2.06}}, "dipole_e_Å": -1.07}, {"state": "the arriving gas", "is": "a molecule of GaC₃H₉", "lengths_Å": {"Ga105–C110": 1.96}, "bonded_neighbours_Å": {"Ga105": "C106 1.96, C114 1.96, C110 1.96", "C110": "H112 1.09, H111 1.09, H113 1.09, Ga105 1.96"}, "bader_charges_e": {"Ga105": 1.31, "C110": -0.41}, "homo_lumo_gap_eV": {"r²SCAN+rVV10": 5.43, "HSE06-D3(BJ)": 6.16}}, {"state": "the path's start", "is": "a minimum", "energy_eV": -0.43, "lengths_Å": {"C110–Si82": 3.6, "Ga105–F102": 2.63, "Ga105–C110": 1.97, "F102–Si82": 1.58}, "bonded_neighbours_Å": {"Si82": "F102 1.58, O86 1.60, O80 1.61, O58 1.61", "F102": "Si82 1.58", "Ga105": "C114 1.96, C106 1.97, C110 1.97", "C110": "H113 1.09, H112 1.09, H111 1.09, Ga105 1.97"}, "bader_charges_e": {"Si82": 3.37, "F102": -0.87, "Ga105": 1.33, "C110": -0.41, "sum over the atoms from the gas": 0.02}, "gap_eV": {"r²SCAN+rVV10": 4.21, "HSE06-D3(BJ)": 5.05}, "dipole_e_Å": -1.07}, {"state": "the saddle", "is": "a saddle", "energy_eV": 0.58, "lengths_Å": {"C110–Si82": 2.17, "Ga105–F102": 2.05, "Ga105–C110": 2.18, "F102–Si82": 1.7}, "angles_deg": {"Ga105–C110–Si82": 83, "F102–Si82–C110": 88, "C110–Ga105–F102": 79, "Si82–F102–Ga105": 101}, "imaginary_wavenumber_per_cm": 78, "bonded_neighbours_Å": {"Si82": "O80 1.63, O86 1.64, O58 1.70, F102 1.70, C110 2.17", "F102": "Si82 1.70, Ga105 2.05", "Ga105": "C114 1.93, C106 1.94, C110 2.18, F102 2.05", "C110": "H113 1.09, H112 1.09, H111 1.11, Si82 2.17, Ga105 2.18"}, "bader_charges_e": {"Si82": 3.31, "F102": -0.87, "Ga105": 1.43, "C110": -0.67}, "gap_eV": {"r²SCAN+rVV10": 5.85, "HSE06-D3(BJ)": 6.67}, "dipole_e_Å": -0.24}, {"state": "the path's end", "is": "a minimum", "energy_eV": -0.39, "lengths_Å": {"C110–Si82": 1.82, "Ga105–F102": 1.8, "Ga105–C110": 3.94, "F102–Si82": 3.44}, "bonded_neighbours_Å": {"Si82": "O86 1.63, O58 1.64, O80 1.64, C110 1.82", "F102": "Ga105 1.80", "Ga105": "F102 1.80, F98 2.30, C106 1.94, C114 1.94", "C110": "H111 1.09, H113 1.09, H112 1.09, Si82 1.82"}, "bader_charges_e": {"Si82": 3.25, "F102": -0.78, "Ga105": 1.53, "C110": -0.81}, "gap_eV": {"r²SCAN+rVV10": 5.2, "HSE06-D3(BJ)": 6.08}, "dipole_e_Å": -0.49, "other_bonds_since_the_reactants": "F98–Ga105 formed"}, {"state": "the surface after the step", "is": "a minimum", "lengths_Å": {"C110–Si82": 1.83}, "stiff_vibrations_per_cm": [1441, 1448, 3036, 3117, 3120], "bonded_neighbours_Å": {"Si82": "O86 1.63, O80 1.63, O58 1.64, C110 1.83", "C110": "H112 1.09, H113 1.09, H111 1.09, Si82 1.83"}, "bader_charges_e": {"Si82": 3.26, "C110": -0.81}, "gap_eV": {"r²SCAN+rVV10": 6.92, "HSE06-D3(BJ)": 7.94}, "band_edges_from_the_vacuum_eV": {"r²SCAN+rVV10": {"highest_filled": -8.91, "lowest_empty": -1.99}, "HSE06-D3(BJ)": {"highest_filled": -9.68, "lowest_empty": -1.74}}, "dipole_e_Å": -0.76}, {"state": "the leaving gas", "is": "a molecule of GaC₂H₆F", "lengths_Å": {"Ga105–F102": 1.77}, "bonded_neighbours_Å": {"F102": "Ga105 1.77", "Ga105": "F102 1.77, C106 1.94, C114 1.94"}, "bader_charges_e": {"F102": -0.76, "Ga105": 1.49}, "homo_lumo_gap_eV": {"r²SCAN+rVV10": 5.87, "HSE06-D3(BJ)": 6.65}}]}, "structures": {"about": "Positions in Å of the reacting groups and the atoms that hold them, with the vacuum along +z. The minima and saddles are r²SCAN+rVV10's. The slab is periodic in its plane, so two bonded atoms may be printed a cell apart.", "the path's start": "O58 3.64 1.49 11.74; O80 2.17 3.55 12.39; Si82 3.49 2.72 12.78; O86 4.79 3.65 12.80; F98 3.40 -1.60 13.76; F102 3.32 2.15 14.24; Ga105 4.13 3.72 16.19; C106 6.04 3.56 15.76; H107 6.20 2.69 15.12; H108 6.42 4.44 15.23; H109 6.65 3.41 16.66; C110 3.07 5.17 15.39; H111 3.15 6.06 16.01; H112 3.43 5.45 14.39; H113 2.01 4.91 15.32; C114 3.31 2.56 17.54; H115 2.31 2.25 17.21; H116 3.90 1.67 17.74; H117 3.18 3.10 18.48", "the saddle": "O58 3.71 1.74 11.65; O80 2.12 3.48 12.43; Si82 3.48 2.76 12.98; O86 4.89 3.59 12.85; F98 3.41 -1.65 13.81; F102 3.36 1.37 13.94; Ga105 3.81 2.14 15.78; C106 5.74 2.00 15.81; H107 6.03 0.95 15.84; H108 6.17 2.46 14.91; H109 6.16 2.50 16.68; C110 3.08 3.92 14.77; H111 3.66 4.26 15.65; H112 3.23 4.80 14.14; H113 2.02 3.92 15.05; C114 2.30 1.62 16.87; H115 1.41 1.55 16.25; H116 2.48 0.65 17.35; H117 2.12 2.36 17.65", "the path's end": "O58 3.79 1.54 11.91; O80 2.38 3.70 12.30; Si82 3.60 2.81 12.94; O86 4.95 3.70 12.88; F98 3.04 -2.01 13.84; F102 4.67 -0.05 14.52; Ga105 4.07 -1.24 15.74; C106 5.27 -2.73 15.97; H107 5.57 -3.12 15.00; H108 6.18 -2.42 16.48; H109 4.81 -3.54 16.54; C110 3.16 2.44 14.67; H111 4.00 2.01 15.21; H112 2.85 3.37 15.15; H113 2.32 1.74 14.73; C114 2.49 -0.55 16.65; H115 1.70 -0.37 15.92; H116 2.13 -1.25 17.40; H117 2.72 0.40 17.13"}, "run_times": ["search for a molecule's low forms with the learned potential OrbMol-v2, 2 runs (10 to 13 atoms): 24 to 27 s each on 8 vCPUs (AMD EPYC).", "search for the step's paths with the learned potential PET-MAD and D3(BJ) (117 atoms): 6,091 s on 16 vCPUs (AMD EPYC).", "r²SCAN+rVV10 relaxation, with the learned potential PET-MAD choosing the steps, 7 runs (104 to 117 atoms): 36 to 336 s each on 16 vCPUs (AMD EPYC, Intel Xeon).", "r²SCAN+rVV10 single point, with a search for lower electronic states, 10 runs (104 to 117 atoms): 45 to 90 s each on 16 vCPUs (AMD EPYC, Intel Xeon, Intel Xeon 6975P-C).", "r²SCAN+rVV10 relaxation of a molecule in the DFT code, with the learned potential PET-MAD choosing the steps, 3 runs (10 to 13 atoms): 33 to 43 s each on 8 vCPUs (AMD EPYC, Intel Xeon).", "r²SCAN+rVV10 single point of a molecule in the DFT code, with a search for lower electronic states, 5 runs (10 to 13 atoms): 36 to 53 s each on 8 vCPUs (AMD EPYC, Intel Xeon).", "r²SCAN+rVV10 search for saddles and their ends in the DFT code, with the learned potential PET-MAD choosing the steps (117 atoms): 1,431 s on 16 vCPUs (Intel Xeon).", "rev-vdW-DF2 single point of a molecule in the DFT code, with a search for lower electronic states, 4 runs (10 to 13 atoms): 23 to 47 s each on 8 vCPUs (AMD EPYC, Intel Xeon).", "RPBE single point of a molecule in the DFT code, with a search for lower electronic states, 4 runs (10 to 13 atoms): 14 to 23 s each on 8 vCPUs (AMD EPYC, Intel Xeon).", "HSE06-D3(BJ) single point of a molecule in the DFT code, with a search for lower electronic states, 3 runs (10 to 13 atoms): 41 to 51 s each on 8 vCPUs (AMD EPYC, Intel Xeon).", "ωB97M-V single point of a molecule in the DFT code, with a search for lower electronic states, 2 runs (10 to 13 atoms): 85 to 154 s each on 8 vCPUs (AMD EPYC, Intel Xeon).", "rev-vdW-DF2 single point, with a search for lower electronic states, 3 runs (104 to 107 atoms): 32 to 52 s each on 16 vCPUs (AMD EPYC).", "RPBE single point, with a search for lower electronic states, 3 runs (104 to 107 atoms): 19 to 46 s each on 16 vCPUs (AMD EPYC).", "HSE06-D3(BJ) single point, with a search for lower electronic states, 2 runs (104 to 107 atoms): 16 to 18 s each on one H200.", "ωB97M-V single point, with a search for lower electronic states, 2 runs (104 to 107 atoms): 29 to 31 s each on one H200.", "rev-vdW-DF2 single points on 4 structures in the DFT code, with a search for lower electronic states (117 atoms): 386 s on 16 vCPUs (Intel Xeon).", "RPBE single points on 4 structures in the DFT code, with a search for lower electronic states (117 atoms): 132 s on 16 vCPUs (AMD EPYC).", "HSE06-D3(BJ) single points on 4 structures in the DFT code, with a search for lower electronic states (117 atoms): 56 s on one H100.", "ωB97M-V single points on 4 structures in the DFT code, with a search for lower electronic states (117 atoms): 110 s on one H100.", "r²SCAN+rVV10 force constants by finite differences in the DFT code, 5 runs (104 to 117 atoms): 197 to 1,909 s each on 16 vCPUs (AMD EPYC, Intel Xeon).", "r²SCAN+rVV10 force constants by finite differences in the DFT code, 2 runs (10 to 13 atoms): 337 to 513 s each on 8 vCPUs (AMD EPYC, Intel Xeon).", "search for bound states with the learned potential PET-MAD and D3(BJ) (117 atoms): 575 s on 16 vCPUs (AMD EPYC).", "HSE06-D3(BJ) single point, with a search for lower electronic states (104 atoms): 127 s on 16 vCPUs (AMD EPYC).", "ωB97M-V single point, with a search for lower electronic states (104 atoms): 360 s on 16 vCPUs (AMD EPYC).", "search for low forms with the learned potential PET-MAD and D3(BJ) (107 atoms): 985 s on 16 vCPUs (Intel Xeon).", "r²SCAN+rVV10 relaxation of a molecule in the DFT code, with the learned potential OrbMol-v2 choosing the steps, 2 runs (10 to 13 atoms): 18 to 20 s each on 16 vCPUs (AMD EPYC).", "HSE06-D3(BJ) single point of a molecule in the DFT code, with a search for lower electronic states (13 atoms): 14 s on one H200.", "ωB97M-V single point of a molecule in the DFT code, with a search for lower electronic states, 2 runs (10 to 13 atoms): 19 to 20 s each on one H200.", "a run of the DFT code that needed more memory (10 atoms): 65 s on 8 vCPUs (AMD EPYC).", "single points of a molecule or a capped cluster in HSE06-D3(BJ), ωB97M-V, r²SCAN+rVV10, in a triple-zeta basis, in the DFT code, 7 runs (10 to 26 atoms): 7 to 79 s each on 8 vCPUs (AMD EPYC, AMD EPYC 9755, Intel Xeon).", "CCSD(T) of a molecule or a capped cluster in a triple-zeta basis, with MP2 in a quadruple-zeta one, in the DFT code, 2 runs (13 to 16 atoms): 20 to 35 s each on 16 vCPUs (AMD EPYC, AMD EPYC 9755).", "CCSD(T) of a molecule or a capped cluster in a triple-zeta basis, with MP2 in a quadruple-zeta one, in the DFT code, 2 runs (10 to 13 atoms): 40 to 60 s each on 8 vCPUs (AMD EPYC).", "CCSD(T) of a molecule or a capped cluster in a triple-zeta basis, with MP2 in a quadruple-zeta one, in the DFT code, 3 runs (26 atoms): 103 to 150 s each on 32 vCPUs (AMD EPYC, AMD EPYC 9755)."]}